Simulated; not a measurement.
{"formula": "YPt3Sb", "space_group": "I4mm", "property": "optical response and colour of a metal", "method": {"name": "r²SCAN", "program": "dft", "known_error": "In our tests on 21 metals, its reflectance near 633 nm missed the measured one by 4 percentage points in the median, but by 19 to 28 in copper, TiN and AuAl₂, and in an earlier test by 38 in VN."}, "notes": ["The spectrum is that of independent particles, without local fields or spin–orbit coupling. The free electrons' damping isn't calculated, but taken as 0.1 eV. The transitions between bands are smeared by 0.1 eV, and their lifetimes, which would smooth peaks and dips, are left out.", "A reflectance is a flat surface's at normal incidence, and the colour is that of its mirror reflection in daylight. They and ε are means over polarisations. The film is free-standing and has that mean ε, and the sunlight is AM1.5G. The sphere is far smaller than the wavelength, and a value for a range is a mean over photon energy. The dip is the lowest clear local minimum from 390 to 750 nm, and its place is only rough.", "The lowest plasmon is taken as the first energy at which ε₁ rises through zero with an ε₂ under 2, or under 5 if that zero is sharp. The strongest peak of energy loss can lie far higher. Over 8 eV ε₁ often grazes zero, so the plasmon can be many eV wide, and another zero could have counted. Its energy hasn't been tested against measurement."], "caution": "The crystal's structure or ground state is in some doubt; see the notes after the results.", "structure": {"cell": {"a": 4.08, "c": 12.119}, "sites": [["Y", "2a", 0, 0, 0], ["Pt", "2a", 0, 0, 0.4538], ["Pt", "4b", 0, 0.5, 0.2998], ["Sb", "2a", 0, 0, 0.6618]], "relaxed_in": "r²SCAN", "starting_structure": "a guess, made by putting other elements into a known structure and scaling its cell"}, "values": {"unscreened_plasma_energy_of_free_electrons_eV": 3.56, "least_unscreened_plasma_energy_over_polarisations_eV": 3.37, "polarisation_of_plasmon_and_onset": "along c", "lowest_plasmon_eV": 13.13, "interband_onset_eV": null, "reflectance_percent": {"450 nm": 52, "550 nm": 50, "633 nm": 54, "650 nm": 55}, "permittivity_at_633_nm": {"ε1": 0.96, "ε2": 21}, "dip_in_reflectance": {"wavelength_nm": 570, "reflectance_percent": 48}, "interband_ε2": {"0.5 eV": 26, "0.75 eV": 31, "1 eV": 22, "1.25 eV": 24, "1.5 eV": 32, "2 eV": 20, "3 eV": 14, "5 eV": 7.1}, "colour_CIELAB": {"L*": 77, "a*": -1, "b*": 0, "C*": 1}, "sunlight_absorbed_by_an_opaque_piece_percent": 46, "daylight_through_a_10_nm_film_percent": 22, "width_of_hyperbolic_range_eV": 0.0, "absorption_of_a_small_sphere_in_water_um2_per_um3": {"400 to 700 nm": 14, "700 to 1350 nm": 4.2}, "mean_interband_ε2_from_800_to_2500_nm": 27}, "ground_state": {"method": "r²SCAN", "program": "dft", "energy_above_hull_meV_per_atom": 131, "magnetic_order": "none"}, "notes_on_the_results": {"notes": ["The free electrons' plasma energy is 3.56 eV (3.4 across c and 3.9 along c). The plasmon is given for light polarised along c, where the crystal conducts best. That polarisation's ε₁ first rises through zero at 0.52 eV, but with an ε₂ of 44 that is too damped to count as a plasmon. The lowest zero that is sharp, or has little loss, is the plasmon at 13.13 eV.", "Up to 8 eV, the mean ε₂ of the transitions between bands has local peaks of 34 at 0.7 eV, 32 at 1.5 eV and 23 at 2.4 eV. For light polarised along c, the ε₂ of the transitions between bands is already over 1 at 0.3 eV, the lowest energy that is looked at, so no onset is given. A clear window, in which it stays under 1 just above the plasmon, is looked for only where the plasmon lies under 5 eV.", "The absorption of a small sphere of it in water has no strong, clear peak between 0.5 and 5 eV, but rises to 73 μm² per μm³ by 5 eV. The sphere's plasmon needs ε₁ near −3.5 and a small ε₂.", "From 7.37 eV to 7.72 eV, ε₁ is negative for one polarisation and positive for another, and that is the widest of several such stretches. But to count as hyperbolic it has to be larger in size than ε₂ in both, and no such range is 0.05 eV wide. Within that stretch it comes nearest at 7.56 eV, where ε is 0.27 + 5.0i across c and −1.8 + 4.8i along c.", "The remaining notes are on the crystal's structure and ground state.", "The crystal's relaxation moved far from the starting structure."]}, "run_times": {"this_property": ["r²SCAN single point with independent-particle optics (5 atoms, 576 k-points, 91 bands, k·p interpolation between the k-points): 58 s on 4 vCPUs (AMD EPYC)."]}}